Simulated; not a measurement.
{"formula": "SrAgZn", "space_group": "Imm2", "property": "orbital make-up of the electronic states", "method": {"name": "r²SCAN, with Löwdin's projections of the states", "program": "our DFT code", "known_error": "In our tests on 61 crystals, our DFT code and VASP agreed within 0.05 eV on a centre and 1 point on a share nine times in ten, but another choice of orbitals often changes a share by 10 to 60% of itself, and typically moves a centre by 0.1 eV, or by 0.3 for an early metal's d and 0.7 for a metal's p."}, "notes": ["Our DFT code projects the states on free atoms' orbitals, made orthogonal by Löwdin's method, and our own script averages over energy, so counts and shares are approximate.", "A shell's centre is the mean energy of the middle 80% of its filled states, over all its element's atoms, and its marks are the means around their 10% and 90% points. Its count includes its share of the bonds, so a formally empty shell has one too.", "In our tests against measurement (in arXiv:1505.05245 and arXiv:2007.11150), r²SCAN put the d states of Zn and Cd 1.6 to 3.2 eV too high.", "Energies are from the Fermi level, and states are counted down to −12 eV, or −17 for Zn 3d. A shell may have gaps between its marks, so its centre is a mean and needn't be a level. Weight in a distant band can pull a mark far out, and the centre too.", "Densities of states are of both spins, and are converged to about 5%, except beside narrow peaks and in dips. Those at the Fermi level are averaged over about 0.1 eV, so beside a steep edge they take in its tail.", "The empty d shell of Sr is projected on for the shares, and not for the counts.", "The d shell of Sr is wide enough to take in part of the neighbours' states, so its weight at the Fermi level can be too high."], "caution": "Some of these results are doubtful; see the notes after them.", "structure": {"cell": {"a": 4.69, "b": 7.884, "c": 7.992}, "sites": [["Sr", "2a", 0, 0, 0], ["Sr", "2b", 0, 0.5, 0.0918], ["Ag", "4d", 0, 0.1989, 0.3838], ["Zn", "4d", 0, 0.3164, 0.7134]], "relaxed_in": "r²SCAN", "starting_structure": "a calculated one from the Open Quantum Materials Database"}, "values": {"filled_shells": {"Ag 4d": {"electrons_per_atom": 9.9, "centre_eV": -5.06, "lower_mark_eV": -5.6, "upper_mark_eV": -4.6}, "Zn 3d": {"electrons_per_atom": 10.0, "centre_eV": -7.42, "lower_mark_eV": -7.5, "upper_mark_eV": -7.3}}, "states_at_the_fermi_level_per_eV_per_atom": 0.54, "mean_states_per_eV_per_atom_in_ranges_from_the_fermi_level": {"−1.5 to 0 eV": 0.37, "−0.3 to 0 eV": 0.52, "0 to 0.3 eV": 0.66, "0 to 1.5 eV": 0.57}, "shares_at_the_fermi_level_percent": {"Sr 4d": 44, "Ag 4d": 2, "the rest": 54}, "states_at_the_fermi_level_per_eV_per_atom_of_its_element": {"Sr 4d": 0.71, "Ag 4d": 0.032, "Zn 3d": 0.004}}, "ground_state": {"method": "r²SCAN", "program": "our DFT code", "energy_above_hull_meV_per_atom": 11, "magnetic_order": "none"}, "notes_on_the_results": {"notes": ["Within 1.5 eV of the Fermi level the density of states, per eV and atom and averaged over about 0.1 eV, is highest (0.73) at +0.25 eV. Within 1.5 eV of the Fermi level it is lowest (0.24) at −1.20 eV.", "The rest of the states lies in shells that aren't named, such as most elements' outer s, or in no orbital, as between the atoms. At the Fermi level it is so large that the named shells are a poor description. Most metals' empty p shells aren't projected on, so their neighbours' counts and shares take in part of that weight."]}, "run_times": {"this_property": ["Our DFT code, r²SCAN single point with density of states, 2 runs (6 atoms, 9×9×9 k-mesh, 16×16×16 k-mesh for the density of states): 53 to 57 s each on 16 vCPUs (AMD EPYC).", "Of these, the runs added for the analysis of the shells (methods run: r²SCAN) used 15 vCPU-minutes.", "Of these, the runs added for the analysis of the Fermi level (methods run: r²SCAN) used 14 vCPU-minutes.", "A calculation may also rest on runs that weren't added for it."]}}